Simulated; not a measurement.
{"formula": "HgGaCl3", "space_group": "P2_1", "property": "Bader charges", "method": {"name": "r²SCAN+rVV10, with Bader's analysis of the density", "program": "our DFT code", "known_error": "In our tests on over 100 crystals, our DFT code's and VASP's mean charges of an element differed by 0.01 e in the median, and by about 0.3 e at most, in perchlorates, where our DFT code's match a calculation with all the electrons."}, "notes": ["Sites are numbered by element in the order of the structure's list, and are given only where an element's atoms differ by 0.05 e or more.", "A Bader charge is not an oxidation state: in a salt it's usually smaller, and in an alloy it also counts how the atoms share the space.", "Our own script averages the atoms' charges, and gives any maximum of the density on a bond between two like atoms of a non-metal or metalloid to those atoms.", "The values leave out spin–orbit coupling.", "The remaining notes are on the crystal's structure and ground state.", "The gap of a halide in r²SCAN+rVV10 is typically 25 to 35% too narrow, by our tests."], "caution": "The crystal's structure or ground state is in some doubt; see the notes after the results.", "structure": {"cell": {"a": 6.122, "b": 5.887, "c": 7.046, "beta": 95.16}, "sites": [["Hg", "2a", 0.2472, 0, 0.2765], ["Ga", "2a", 0.1359, 0.3709, 0.7842], ["Cl", "2a", 0.1565, 0.0057, 0.7303], ["Cl", "2a", 0.3299, 0.4502, 0.051], ["Cl", "2a", 0.3537, 0.5142, 0.5655]], "relaxed_in": "r²SCAN+rVV10", "starting_structure": "a calculated one from the Alexandria database"}, "values": {"mean_charges_e": {"Hg": 0.33, "Ga": 1.41, "Cl": -0.58}, "charges_of_unlike_sites_e": {"Cl1": -0.61, "Cl2": -0.59, "Cl3": -0.54}, "mean_basin_volumes_Å3": {"Hg": 29.0, "Ga": 12.7, "Cl": 28.3}}, "ground_state": {"method": "r²SCAN+rVV10", "program": "our DFT code", "energy_above_hull_meV_per_atom": 7, "magnetic_order": "none"}, "notes_on_the_results": {"notes": ["The remaining notes are on the crystal's structure and ground state.", "The crystal's relaxation moved far from the starting structure."]}, "run_times": {"this_property": ["Our DFT code, r²SCAN+rVV10 single point with Bader charges (10 atoms, 160 k-points): 19 s on 16 vCPUs (Intel Xeon)."]}}